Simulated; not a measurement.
{"formula": "Sr2YAlTe5", "space_group": "Cmc2_1", "property": "point defect", "of": {"defect": "Sr on Y's site"}, "method": {"name": "r²SCAN+rVV10 supercell at one k-point, searched from several starting structures in PBEsol, corrected for its size, and set against HSE06's band edges", "program": "VASP 6.6.1, with our DFT code for the band edges and the permittivity, and pydefect 0.10.1 for the correction", "known_error": "This sort of defect wasn't checked systematically, but donors' levels deeper than 0.1 eV were 0.4 eV from measured ones on average, and anion vacancies' 0.6 eV, and localised holes were up to 0.8 eV too deep; formation energies were 0.5 eV off for Schottky and Frenkel pairs, nearly all in halides, and a like calculation of neutral oxygen vacancies was 0.8 eV off."}, "notes": ["Charges from +1 to −1 were calculated, in a supercell of 54 atoms whose images lie 11.9 Å apart. There, at one mean-value k-point, away from Γ, VASP relaxed nine defect structures with PBEsol, and then, with r²SCAN+rVV10, the best at each charge that the defect held. A relaxation stops, often at its first step in the second functional, once it is predicted to gain under 4 meV more in the first or 8 meV in the second, and that gain is counted. One that runs out of steps may have up to 50 meV left. The size correction (after Kumagai and Oba) uses a static permittivity of 13.4 to 14.5 by axis.", "Only the nearest neighbours are listed, so longer bonds may be left out.", "The remaining notes are on the crystal's structure and ground state.", "The gap in r²SCAN+rVV10 is typically 20 to 30% too narrow, by our tests.", "With spin–orbit coupling a gap in r²SCAN+rVV10 is usually too narrow, so it needn't be nearer the real one than the gap without."], "caution": "Some of these results are doubtful; see the notes after them.", "values": {"host_band_gap_eV": 1.76, "stable_charges": [0, -1], "further_charges_may_be_stable": true, "transition_levels": [{"charges": "0/-1", "above_valence_band_eV": 0.18, "below_conduction_band_eV": 1.58}], "formation_energy_with_fermi_level_at_valence_band_top_eV": {"+1": 1.75, "0": 1.21, "-1": 1.39}, "formation_energy_with_fermi_level_in_mid_gap_eV": 0.51, "growth_for_these_energies": {"favours_the_defect": "most", "chemical_potentials_from_elements_at_0_K_eV": {"Sr": -4.01, "Y": -4.12}, "in_equilibrium_with": ["the phases into which the crystal would decompose, in its place", "solid SrTe from the Materials Project", "solid SrY₂Te₄ (structure by analogy)", "solid YTe₃ from the Materials Project"]}, "opposite_growth": {"chemical_potentials_from_elements_at_0_K_eV": {"Sr": -3.11, "Y": -2.76}, "in_equilibrium_with": ["the phases into which the crystal would decompose, in its place", "elemental Al", "solid SrTe from the Materials Project", "solid SrAl₂Te₄ (structure by analogy)", "solid SrY₂Te₄ (structure by analogy)"], "adds_to_formation_energy_eV": 0.45}, "unpaired_electrons": {"0": 1, "-1": 0}}, "structure": {"cell": {"a": 4.361, "b": 19.802, "c": 13.788}, "sites": [["Sr", "4a", 0, 0.1196, 0], ["Sr", "4a", 0, 0.1237, 0.3566], ["Y", "4a", 0, 0.2044, 0.6563], ["Al", "4a", 0, 0.4393, 0.255], ["Te", "4a", 0, 0.0429, 0.6451], ["Te", "4a", 0, 0.2945, 0.0046], ["Te", "4a", 0, 0.3124, 0.3172], ["Te", "4a", 0, 0.3554, 0.6767], ["Te", "4a", 0, 0.5014, 0.4177]], "relaxed_in": "r²SCAN+rVV10", "starting_structure": "a calculated one from the Alexandria database"}, "ground_state": {"method": "r²SCAN+rVV10", "program": "our DFT code", "energy_above_hull_meV_per_atom": 9, "magnetic_order": "none"}, "notes_on_the_results": {"notes": ["Aligned by the mean electrostatic potential, HSE06's valence-band top lies 0.25 eV below r²SCAN+rVV10's, and its conduction-band bottom 0.10 eV above r²SCAN+rVV10's, whose gap is 1.41 eV with the supercell's settings. These values leave out spin–orbit coupling, which narrows the ground state's gap by 0.24 eV. Unless it is said below, a deep level stays put while those edges move, so its depth changes by that edge's shift.", "At the level (0/−1) the hole is localised on a pair of Te that were 4.36 Å apart, though it is at the point of spreading. Its energy is taken from the orbital that it empties, in the distorted cell with that orbital filled, since r²SCAN would spread it out, and moves with the valence-band top from r²SCAN to HSE06. In our tests holes that spread this far over their neighbours came out 0.2 to 0.3 eV too deep in a cell of the usual size. So this acceptor may really be shallow. It isn't known whether the defect can turn positive, since no starting structure put a second hole into the first one's distortion.", "At a charge of −1, it has 6 Te at 3.19 to 3.37 Å and 2 Al at 3.86 Å, where Y had 6 Te at 3.00 to 3.20 Å and 2 Al at 3.83 Å. At a charge of 0 the defect has the localised hole. It is shared by two Te, which close from 4.36 to 4.16 Å and hold 38% and 20% of its orbital.", "At a charge of +1 it or the atoms near it can rearrange, but the best such structure that was found misses being stable by 0.55 eV where it comes nearest: it has 6 Te at 3.09 to 3.25 Å and 2 Al at 3.51 to 3.69 Å, where Y had 6 Te at 3.00 to 3.20 Å and 1 Al at 3.83 Å, and lies 0.6 Å off the site, and 2 Te atoms have moved 0.7 to 0.8 Å off their sites, and two Te have formed a bond of 2.89 Å.", "These energies put the crystal 9 meV per atom above its competing phases of other formulas, which is within the functional's error, so it is taken as level with them, which narrows the chemical potentials' range or fixes them.", "The following capture's numbers are only for information, and aren't settled, since the carrier is loosely trapped, and in GaN such a one's emission came out 0.8 eV too low. At a charge of 0 the defect can capture an electron from the conduction-band bottom, which frees 1.58 eV. The atoms then move, by 4.3 amu^½ Å in mass-weighted distance, and give 0.36 eV to phonons, so the emission peaks at 1.22 eV. Of that relaxation, 0.13 eV is the correction for the cell's size, mostly for the ions' polarisation beyond it. The motion and its forces are only those within the cell. By the forces that set off that motion, the phonons' mean energy is 14 meV, and so the Huang–Rhys factor is 26. That makes the band 0.17 eV wide at half its height in the cold, and 0.33 eV at 300 K. The two states' parabolas cross 1.0 eV up, which is the classical barrier to capture without light. Any error in HSE06's gap passes into these energies.", "With the Fermi level less than 0.37 eV below the conduction-band bottom its energy is below zero, so it would form until it had pushed the Fermi level back."]}, "run_times": {"this_property": ["Our DFT code, r²SCAN single point, 2 runs (18 atoms): 27 s (20 k-points) and 69 s (80 k-points) on 4 vCPUs (AMD EPYC).", "Our DFT code, r²SCAN single point with band energies (18 atoms, 20 k-points, bands at 54 k-points): 29 s on 16 vCPUs (AMD EPYC).", "Our DFT code, r²SCAN single point with band energies, 3 runs (18 atoms): from 31 s (20 k-points, bands at 10 k-points) to 64 s (60 k-points, bands at 4 k-points) on 4 vCPUs, summing to 2.1 min.", "Our DFT code, HSE06 single point (18 atoms, 24 k-points): 4.6 min on 32 vCPUs (Intel Xeon).", "Our DFT code, r²SCAN DFPT Γ-point phonons, permittivity and Born charges with their ground state (18 atoms, 24 k-points, 162-point k-mesh for the density and further k-points of its own for the field's response): 4.7 min on 16 vCPUs (Intel Xeon).", "pydefect, finite-size charge corrections, 13 runs: 1 to 4 s each on 4 vCPUs, summing to 35 s.", "Its runs, timed or not, include those on the perfect crystal, and any on an element, but not those behind its hull of competing phases."]}}